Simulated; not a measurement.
{"formula": "Nb4Ni2N", "space_group": "Fd-3m", "property": "electron–phonon coupling and superconductivity", "method": {"name": "Harmonic phonons and their coupling to the electrons by linear response in r²SCAN, without spin–orbit coupling, and then the isotropic Eliashberg equations, with an assumed μ* of 0.13, the conventional value (arXiv:cond-mat/9604124), which we take at the phonons' root mean square energy", "program": "dft", "known_error": "In our tests on 39 superconductors it gave 0.3 to 5.5 times the measured transition temperature, and typically 1.3 times, on 20 its λ was typically 1.5 times the value inferred from experiment, and a few metals that hardly superconduct, or don't, got transitions of up to 12 K."}, "notes": ["The mesh of phonons stands for a supercell 12 Å wide. The electrons' smearing of 0.4 eV, with which the phonons were calculated, can hide a weak charge-density wave. For the sums over the Fermi surface, the phonons and their coupling were interpolated onto a much denser mesh.", "A transition temperature of zero means that none was found down to 0.1 K."], "caution": "Some of these results are doubtful; see the notes after them.", "structure": {"origin_choice": 2, "cell": {"a": 11.586}, "sites": [["Nb", "16c", 0, 0, 0], ["Nb", "48f", 0.4423, 0.125, 0.125], ["Ni", "32e", 0.2042, 0.2042, 0.2042], ["N", "16d", 0.5, 0.5, 0.5]], "relaxed_in": "r²SCAN", "starting_structure": "a calculated one from the Materials Cloud three-dimensional crystals database, as copied in the data set Massive Atomic Diversity"}, "values": {"electron_phonon_coupling_lambda": 0.34, "lambda_by_the_element_that_moves": {"Nb": 0.22, "Ni": 0.11, "N": 0.01}, "three_lowest_branches_share_of_lambda_percent": 5, "most_strongly_coupled_share_of_the_zone_that_gives_half_of_lambda_percent": 47, "superconducting_temperature_K": 0.0, "superconducting_temperature_at_other_mu_star_K": {"0.10": 0.31, "0.16": 0}, "superconducting_temperature_anisotropic_K": 0.0, "sommerfeld_coefficient_with_phonon_enhancement_mJ_per_K2_per_mol_of_formula_units": 12, "states_of_both_spins_at_fermi_level_per_eV_per_atom": 0.54, "plasma_energy_eV": 2.0, "root_mean_square_fermi_speed_1e6_m_per_s": 0.2, "coupling_weighted_logarithmic_mean_phonon_energy_meV": 20, "coupling_weighted_root_mean_square_phonon_energy_meV": 24, "lambda_times_mean_square_phonon_energy_meV2": 190, "phonon_energy_below_which_half_of_lambda_lies_meV": 20, "highest_phonon_energy_meV": 73}, "ground_state": {"method": "r²SCAN", "program": "dft", "energy_above_hull_meV_per_atom": 0, "magnetic_order": "none"}, "notes_on_the_results": {"notes": ["The density of states is averaged over much less than 0.1 eV, and a mean over that range differs from it.", "With an eighth of the points on the mesh for the Fermi surface, λ comes out within 1%. The full mesh's density of states is within 3% of the converged one. The phonons' own mesh wasn't refined. At q = (0.5, 0.5, 0.5) in the reciprocal axes of the cell that is given, where a distortion would double the primitive cell, the phonons are merely interpolated, so an instability there could be missed."]}, "run_times": {"this_property": ["r²SCAN single point, 2 runs (28 atoms): 13 s (3×3×3 k-mesh) and 70 s (6×6×6 k-mesh) on 4 vCPUs (Intel Xeon).", "r²SCAN relaxation (28 atoms, 5×5×5 k-mesh, 2 steps): 15 s on 16 vCPUs (Intel Xeon).", "r²SCAN DFPT electron–phonon coupling with its ground state, Boltzmann resistivity and Eliashberg equations (28 atoms, 108 k-points, 4-point q-mesh, 2,048-point fine k- and q-mesh): 2.0 h on 60 vCPUs (Intel Xeon).", "Together these used 120 vCPU-hours."]}}